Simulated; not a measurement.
{"formula": "Rb2MgCdBi2", "space_group": "P-4m2", "property": "relaxed structure and formation energy", "method": {"name": "r²SCAN+rVV10", "program": "our DFT code"}, "notes": ["A learned potential took the relaxation's first steps, and DFT finished it. No distortion of lower symmetry was looked for, except any that an order of spins or orbitals brings, so the crystal may be unstable against one.", "The hull is built from a list of measured and predicted phases of these elements, in the same method. Most of those were relaxed by a learned potential and then loosely by DFT, which in a few left the potential's cell as it was.", "Without spin–orbit coupling, which lowers free atoms of Tl, Pb, Bi and Po, the cohesive energy is too high.", "The formation energy is relative to bcc Rb, hcp Mg, hcp Cd and rhombohedral Bi.", "Our list of phases has no other structure of this formula, so none was compared.", "Without spin–orbit coupling, the gap in r²SCAN+rVV10 of a compound of Pb, Bi or Po can be far wider than the real one, as it is in PbTe and Bi₂Te₃.", "With spin–orbit coupling a gap in r²SCAN+rVV10 is usually too narrow, so it needn't be nearer the real one than the gap without."], "caution": "Some of these results are doubtful; see the notes after them.", "structure": {"cell": {"a": 4.936, "c": 8.66}, "sites": [["Rb", "2g", 0, 0.5, 0.347], ["Mg", "1a", 0, 0, 0], ["Cd", "1b", 0.5, 0.5, 0], ["Bi", "2g", 0, 0.5, 0.7993]], "relaxed_in": "r²SCAN+rVV10", "before_relaxation": {"source": "a calculated one from the Open Quantum Materials Database", "space_group": "P-4m2", "cell": {"a": 4.999, "c": 8.867}, "sites": [["Rb", "2g", 0, 0.5, 0.3456], ["Mg", "1a", 0, 0, 0], ["Cd", "1b", 0.5, 0.5, 0], ["Bi", "2g", 0, 0.5, 0.8016]]}}, "values": {"formation_energy_eV_per_atom": -0.522, "energy_above_hull_meV_per_atom": 0, "cohesive_energy_eV_per_atom": 2.17, "band_gap_eV": 0.24, "gap_is_direct": false, "least_direct_gap_eV": 0.29, "density_g_per_cm3": 5.71, "volume_Å3_per_atom": 35.17, "magnetic_order": "none", "formation_energy_with_spin_orbit_eV_per_atom": -0.506, "band_gap_with_spin_orbit_eV": 0.0, "states_at_fermi_level_with_spin_orbit_per_eV_per_atom": null, "dimensions_of_bonding": 3, "is_polar": false, "nearest_neighbours_Å": {"Cd–Bi": 3.02, "Mg–Bi": 3.02, "Rb–Bi": 3.71}, "neighbours": {"Rb": "5 Bi (4 at 3.71 and 1 at 3.92 Å), 2 Mg at 3.89 Å, 2 Cd at 3.89 Å and 4 Rb at 4.38 Å", "Mg": "4 Bi at 3.02 Å, 4 Cd at 3.49 Å and 4 Rb at 3.89 Å", "Cd": "4 Bi at 3.02 Å, 4 Mg at 3.49 Å and 4 Rb at 3.89 Å", "Bi": "2 Mg at 3.02 Å, 2 Cd at 3.02 Å and 5 Rb (4 at 3.71 and 1 at 3.92 Å)"}, "lowest_mixture_of_other_formulas": [{"formula": "RbCdBi", "space_group": "P4/nmm", "share_of_atoms": 0.5, "formation_energy_eV_per_atom": -0.422, "structure_is_from": "OQMD"}, {"formula": "RbMgBi", "space_group": "P4/nmm", "share_of_atoms": 0.5, "formation_energy_eV_per_atom": -0.618, "structure_is_by_analogy": true}], "energy_above_that_mixture_meV_per_atom": -3}, "notes_on_the_results": {"notes": ["The values with spin–orbit coupling rest on a further run, with no atom moved. All the others leave it out. In our tests on six compounds, our DFT code and VASP differed by 0.01 eV per atom on average in the coupling's effect on the formation energy. Its states at the Fermi level have no value with spin–orbit coupling, since the mesh of k-points doesn't resolve so few.", "With a gap as narrow as this crystal's, r²SCAN+rVV10 can put the wrong valley lowest, as it does in Ge.", "The relaxed crystal is itself among the listed phases, one from OQMD.", "No moments survive from a start with parallel spins.", "The band gap is indirect, from Z to Γ. The least direct gap lies at Γ.", "With spin–orbit coupling it has no gap, as the valence and conduction bands overlap by at least 0.06 eV."], "on_the_method": {"known_error": "On compounds with a large volume per atom in our tests, it missed measured formation enthalpies by 0.06 eV per atom and volumes by 1.7% on average. Its competing phases and elements may have used any of our builds. Put on one zero, their energies agreed within 0.13 meV per atom in nine of ten, but about one magnetic run in fifty ended in another state."}}, "run_times": {"relaxation_and_ground_state": ["The learned potential PET-MAD, first guess at the structure, which DFT may not use (6 atoms): 11 s on 4 vCPUs (AMD EPYC).", "Our DFT code, r²SCAN+rVV10 single point, 5 runs (6 atoms): from 10 s (75 k-points, light settings) to 22 s (256 k-points) on 4 vCPUs (Intel Xeon), summing to 73 s.", "Our DFT code, r²SCAN+rVV10 relaxation, 2 runs (6 atoms): 30 s (192 k-points, 3 steps) and 31 s (96 k-points, 6 steps) on 4 vCPUs (Intel Xeon).", "Our DFT code, r²SCAN+rVV10 single point with band energies, 3 runs (6 atoms, 100 k-points): from 15 s (bands at 3 k-points) to 29 s (bands at 66 k-points) on 4 vCPUs (Intel Xeon), summing to 62 s.", "Our DFT code, r²SCAN+rVV10+SOC single point with band energies (6 atoms, 75 k-points, bands at 12 k-points): 11 s on 16 vCPUs (Intel Xeon).", "Our DFT code, r²SCAN+rVV10+SOC single point with density of states (6 atoms, 108 k-points, 864-point k-mesh for the density of states): 25 s on 16 vCPUs (Intel Xeon).", "Together these used 23 vCPU-minutes."]}}